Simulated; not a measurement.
{"series": "direct exchange between the top two layers, as the top layers change (dopant: C; crystal: Si; face: (001)-2×1; cover: none)", "what_changes": "the top layers", "about": "These values are gathered from the members' own records, and the series may have further members that aren't given here. A pair of members is compared in the methods that have both. The methods disagree on it if two put it in opposite orders, each by more than any stated margin, and it's otherwise too close to tell if one is within that margin. Signs are counted likewise. A percentage is null where the mean size is within the margin. Agreement between methods doesn't show that they're right.", "quantities": [{"quantity": "the barrier from the lowest earlier minimum on the surface to the saddle, in eV", "methods_and_checks": ["Plane-wave PAW DFT on slabs in the DFT code, with no zero-point terms. A learned potential proposed the structures, r²SCAN+rVV10 converged them, and any other method is a single point on those. This sort of step hasn't been checked against measurements. Where 17 of our saddles' energies from the gas were set against experiments, mostly for small molecules on silicon and metals, r²SCAN+rVV10 was off by 0.38 eV on average (70% of their mean size), and too low in 16. On the same structures the error was 0.30 eV (55%) in rev-vdW-DF2, 0.28 eV (51%) in RPBE. RPBE has no dispersion term, so can put a state that dispersion binds, as it does a large adsorbed molecule, far too high. The methods' agreement is therefore also counted without it."], "members": [{"member": "the crystal's own", "note": "Its own record lists a doubt. In one of its states a bare dimer is flat, and the methods disagree on what that costs.", "r²SCAN+rVV10": 1.84, "HSE06-D3(BJ)": 2.01, "rev-vdW-DF2": 1.79, "RPBE": 1.89}, {"member": "with its top layer of Ge", "r²SCAN+rVV10": 2.48, "HSE06-D3(BJ)": 2.59, "rev-vdW-DF2": 2.17, "RPBE": 2.23}], "agreement": {"margin": 0.03, "all methods but RPBE": {"on_each_member's_sign": {"agree": 2, "disagree": 0}, "on_each_pair's_order": {"agree": 1, "disagree": 0}}, "all methods": {"on_each_member's_sign": {"agree": 2, "disagree": 0}, "on_each_pair's_order": {"agree": 1, "disagree": 0}}, "HSE06-D3(BJ) against r²SCAN+rVV10": {"on_each_member's_sign": {"agree": 2, "disagree": 0}, "on_each_pair's_order": {"agree": 1, "disagree": 0}, "mean_difference": 0.14, "mean_absolute_difference_as_percent_of_the_mean_size": 6.5, "mean_absolute_difference_in_changes_between_members_as_percent_of_their_mean_size": 9.4}, "rev-vdW-DF2 against r²SCAN+rVV10": {"on_each_member's_sign": {"agree": 2, "disagree": 0}, "on_each_pair's_order": {"agree": 1, "disagree": 0}, "mean_difference": -0.18, "mean_absolute_difference_as_percent_of_the_mean_size": 8.3, "mean_absolute_difference_in_changes_between_members_as_percent_of_their_mean_size": 40.6}, "RPBE against r²SCAN+rVV10": {"on_each_member's_sign": {"agree": 2, "disagree": 0}, "on_each_pair's_order": {"agree": 1, "disagree": 0}, "mean_difference": -0.1, "mean_absolute_difference_as_percent_of_the_mean_size": 6.9, "mean_absolute_difference_in_changes_between_members_as_percent_of_their_mean_size": 46.9}}}, {"quantity": "the largest rise on the whole way from the reactants to the products, any desorption included, in eV", "methods_and_checks": ["Plane-wave PAW DFT on slabs in the DFT code, with no zero-point terms. A learned potential proposed the structures, r²SCAN+rVV10 converged them, and any other method is a single point on those. This sort of step hasn't been checked against measurements. Where 17 of our saddles' energies from the gas were set against experiments, mostly for small molecules on silicon and metals, r²SCAN+rVV10 was off by 0.38 eV on average (70% of their mean size), and too low in 16. On the same structures the error was 0.30 eV (55%) in rev-vdW-DF2, 0.28 eV (51%) in RPBE. RPBE has no dispersion term, so can put a state that dispersion binds, as it does a large adsorbed molecule, far too high. The methods' agreement is therefore also counted without it."], "members": [{"member": "the crystal's own", "note": "Its own record lists a doubt. In one of its states a bare dimer is flat, and the methods disagree on what that costs.", "r²SCAN+rVV10": 1.84, "HSE06-D3(BJ)": 2.01, "rev-vdW-DF2": 1.79, "RPBE": 1.89}, {"member": "with its top layer of Ge", "r²SCAN+rVV10": 2.48, "HSE06-D3(BJ)": 2.59, "rev-vdW-DF2": 2.17, "RPBE": 2.23}], "agreement": {"margin": 0.03, "all methods but RPBE": {"on_each_member's_sign": {"agree": 2, "disagree": 0}, "on_each_pair's_order": {"agree": 1, "disagree": 0}}, "all methods": {"on_each_member's_sign": {"agree": 2, "disagree": 0}, "on_each_pair's_order": {"agree": 1, "disagree": 0}}, "HSE06-D3(BJ) against r²SCAN+rVV10": {"on_each_member's_sign": {"agree": 2, "disagree": 0}, "on_each_pair's_order": {"agree": 1, "disagree": 0}, "mean_difference": 0.14, "mean_absolute_difference_as_percent_of_the_mean_size": 6.5, "mean_absolute_difference_in_changes_between_members_as_percent_of_their_mean_size": 9.4}, "rev-vdW-DF2 against r²SCAN+rVV10": {"on_each_member's_sign": {"agree": 2, "disagree": 0}, "on_each_pair's_order": {"agree": 1, "disagree": 0}, "mean_difference": -0.18, "mean_absolute_difference_as_percent_of_the_mean_size": 8.3, "mean_absolute_difference_in_changes_between_members_as_percent_of_their_mean_size": 40.6}, "RPBE against r²SCAN+rVV10": {"on_each_member's_sign": {"agree": 2, "disagree": 0}, "on_each_pair's_order": {"agree": 1, "disagree": 0}, "mean_difference": -0.1, "mean_absolute_difference_as_percent_of_the_mean_size": 6.9, "mean_absolute_difference_in_changes_between_members_as_percent_of_their_mean_size": 46.9}}}, {"quantity": "the reaction energy, in eV", "methods_and_checks": ["Plane-wave PAW DFT on slabs in the DFT code, with no zero-point terms. A learned potential proposed the structures, r²SCAN+rVV10 converged them, and any other method is a single point on those. This sort of step hasn't been checked against measurements. Where 17 of our saddles' energies from the gas were set against experiments, mostly for small molecules on silicon and metals, r²SCAN+rVV10 was off by 0.38 eV on average (70% of their mean size), and too low in 16. On the same structures the error was 0.30 eV (55%) in rev-vdW-DF2, 0.28 eV (51%) in RPBE. RPBE has no dispersion term, so can put a state that dispersion binds, as it does a large adsorbed molecule, far too high. The methods' agreement is therefore also counted without it."], "members": [{"member": "the crystal's own", "note": "Its own record lists a doubt. In one of its states a bare dimer is flat, and the methods disagree on what that costs.", "r²SCAN+rVV10": -0.55, "HSE06-D3(BJ)": -0.59, "rev-vdW-DF2": -0.44, "RPBE": -0.47}, {"member": "with its top layer of Ge", "r²SCAN+rVV10": 0.13, "HSE06-D3(BJ)": 0.13, "rev-vdW-DF2": 0.31, "RPBE": 0.29}], "agreement": {"margin": 0.03, "all methods but RPBE": {"on_each_member's_sign": {"agree": 2, "disagree": 0}, "on_each_pair's_order": {"agree": 1, "disagree": 0}}, "all methods": {"on_each_member's_sign": {"agree": 2, "disagree": 0}, "on_each_pair's_order": {"agree": 1, "disagree": 0}}, "HSE06-D3(BJ) against r²SCAN+rVV10": {"on_each_member's_sign": {"agree": 2, "disagree": 0}, "on_each_pair's_order": {"agree": 1, "disagree": 0}, "mean_difference": -0.02, "mean_absolute_difference_as_percent_of_the_mean_size": 5.9, "mean_absolute_difference_in_changes_between_members_as_percent_of_their_mean_size": 5.9}, "rev-vdW-DF2 against r²SCAN+rVV10": {"on_each_member's_sign": {"agree": 2, "disagree": 0}, "on_each_pair's_order": {"agree": 1, "disagree": 0}, "mean_difference": 0.145, "mean_absolute_difference_as_percent_of_the_mean_size": 42.6, "mean_absolute_difference_in_changes_between_members_as_percent_of_their_mean_size": 10.3}, "RPBE against r²SCAN+rVV10": {"on_each_member's_sign": {"agree": 2, "disagree": 0}, "on_each_pair's_order": {"agree": 1, "disagree": 0}, "mean_difference": 0.12, "mean_absolute_difference_as_percent_of_the_mean_size": 35.3, "mean_absolute_difference_in_changes_between_members_as_percent_of_their_mean_size": 11.8}}}]}